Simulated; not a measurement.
{"formula": "Sc3Zr3IrTe2", "space_group": "P-62m", "property": "optical response and colour of a metal", "method": {"name": "r²SCAN", "program": "dft", "known_error": "In our tests on 21 metals, its reflectance near 633 nm missed the measured one by 4 percentage points in the median, but by 19 to 28 in copper, TiN and AuAl₂, and in an earlier test by 38 in VN."}, "notes": ["The spectrum is that of independent particles, without local fields or spin–orbit coupling. The free electrons' damping isn't calculated, but taken as 0.1 eV. The transitions between bands are smeared by 0.1 eV, and their lifetimes, which would smooth peaks and dips, are left out.", "A reflectance is a flat surface's at normal incidence, and the colour is that of its mirror reflection in daylight. They and ε are means over polarisations. The film is free-standing and has that mean ε, and the sunlight is AM1.5G. The sphere is far smaller than the wavelength, and a value for a range is a mean over photon energy. The dip is the lowest clear local minimum from 390 to 750 nm, and its place is only rough.", "These are the figures of the magnetic order that is given, and can change much with that order. The plasma energy and colour can be far off if the moments are false.", "The lowest plasmon is taken as the first energy at which ε₁ rises through zero with an ε₂ under 2, or under 5 if that zero is sharp. The strongest peak of energy loss can lie far higher. Over 8 eV ε₁ often grazes zero, so the plasmon can be many eV wide, and another zero could have counted. Its energy hasn't been tested against measurement."], "caution": "The crystal's structure or ground state is in some doubt; see the notes after the results.", "structure": {"cell": {"a": 7.776, "c": 3.693}, "sites": [["Sc", "3f", 0.2432, 0, 0], ["Zr", "3g", 0.5988, 0, 0.5], ["Ir", "1b", 0, 0, 0.5], ["Te", "2c", "1/3", "2/3", 0]], "relaxed_in": "r²SCAN", "starting_structure": "a calculated one from the Open Quantum Materials Database"}, "values": {"unscreened_plasma_energy_of_free_electrons_eV": 2.8, "least_unscreened_plasma_energy_over_polarisations_eV": 1.42, "polarisation_of_plasmon_and_onset": "along c", "lowest_plasmon_eV": 16.81, "interband_onset_eV": null, "reflectance_percent": {"450 nm": 47, "550 nm": 54, "633 nm": 56, "650 nm": 56}, "permittivity_at_633_nm": {"ε1": -0.67, "ε2": 22}, "dip_in_reflectance": {"wavelength_nm": 400, "reflectance_percent": 41}, "interband_ε2": {"0.5 eV": 42, "0.75 eV": 38, "1 eV": 37, "1.25 eV": 33, "1.5 eV": 30, "2 eV": 21, "3 eV": 11, "5 eV": 7.5}, "plasmonic_quality_−ε1/ε2_at_633_nm": 0.03, "colour_CIELAB": {"L*": 79, "a*": -2, "b*": 7, "C*": 7}, "sunlight_absorbed_by_an_opaque_piece_percent": 44, "daylight_through_a_10_nm_film_percent": 24, "width_of_hyperbolic_range_eV": 0.0, "absorption_of_a_small_sphere_in_water_um2_per_um3": {"400 to 700 nm": 17, "700 to 1350 nm": 4.5}, "mean_interband_ε2_from_800_to_2500_nm": 36}, "ground_state": {"method": "r²SCAN", "program": "dft", "energy_above_hull_meV_per_atom": 80, "magnetic_order": "ferromagnetic", "kind_of_order_is_decided_in_this_method": false}, "notes_on_the_results": {"notes": ["The free electrons' plasma energy is 2.80 eV (1.4 across c and 4.4 along c). The plasmon is given for light polarised along c, where the crystal conducts best. That polarisation's ε₁ first rises through zero at 1.15 eV, but with an ε₂ of 31 that is too damped to count as a plasmon. The lowest zero that is sharp, or has little loss, is the plasmon at 16.81 eV.", "For light polarised along c, the ε₂ of the transitions between bands is already over 1 at 0.3 eV, the lowest energy that is looked at, so no onset is given. A clear window, in which it stays under 1 just above the plasmon, is looked for only where the plasmon lies under 5 eV.", "At 633 nm, by axis, ε is 0.83 + 21i across c and −3.7 + 23i along c. Depending on the polarisation, it reflects 54% across c and 59% along c, a contrast of 5 points.", "Between 0.5 and 5 eV, a small sphere of it in water absorbs with its most prominent peak at 3.00 eV, where its cross-section for each volume is 26 μm² per μm³ and ε is −1.7 + 8.5i for the polarisation that absorbs most. By 5 eV that cross-section has risen further, to 65. The sphere's plasmon needs ε₁ near −3.5 and a small ε₂.", "From 1.35 eV to 2.29 eV, ε₁ is negative for one polarisation and positive for another, and that is the widest of several such stretches. But to count as hyperbolic it has to be larger in size than ε₂ in both, and no such range is 0.05 eV wide. Within that stretch it comes nearest at 1.45 eV, where ε is 3.4 + 34i across c and −2.9 + 31i along c.", "The remaining notes are on the crystal's structure and ground state.", "The magnetic order is undecided, since the lowest states are too close to rank with confidence. DFT often gives a metal weak moments that the real one lacks, so this one's may not be real.", "The moments vanish in a run with spin–orbit coupling, so the magnetic order that is given may exist only without it."]}, "run_times": {"this_property": ["r²SCAN single point with independent-particle optics (9 atoms, 686 k-points, 153 bands, k·p interpolation between the k-points, spin-polarised): 2.6 min on 16 vCPUs (Intel Xeon)."]}}